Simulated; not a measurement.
{"material": "InAs₀.₁₈₇₅Sb₀.₈₁₂₅/Hg₀.₃₁₂₅Cd₀.₆₈₇₅Te on InSb(110)", "family": "junctions between semiconductors of different families", "design": {"substrate": "InSb", "face": "110", "first": "InAs0.1875Sb0.8125", "second": "Hg0.3125Cd0.6875Te"}, "method": "VASP, version 6.6.1. Each layer is strained to the substrate's lattice and relaxed in r²SCAN+rVV10, an alloy as one quasirandom cell of 32 atoms. Its band edges are HSE06's, plus the shift that spin–orbit coupling gives the valence edge at Γ in r²SCAN. An alloy's conduction edge is the centre of its lowest valley, by our own unfolding of the cell's states. A cubic alloy's valence edge comes from the centre of its cell's three top levels, which our own code splits again by the standard three-band formula, with the parent crystals' calculated splitting under that strain and the cell's own strength of spin–orbit coupling. A superlattice of the two, of 24 to 128 atoms and relaxed in r²SCAN, lines them up by the electrostatic potential at its inner atoms. Our own optimiser moves the atoms, and a step whose electrons don't converge is discarded and repeated with another algorithm.", "check_against_measurements": {"summary": "Against 14 measured junctions between families, the barrier for holes missed by 0.38 eV on average and by up to 0.75. Ten have germanium or its tin alloy as one side, six of them from one laboratory, and all ten steps came out too large in size. Only two join a III–V to a II–VI, and both came out about 0.2 eV too small. The other two, with silicon and copper chloride, came out 0.6 eV too small, and silicon-rich layers were left out of these rules after that was seen. Ten were measured on (001), where the offset depends on the interface's make-up, and all were calculated on (110). Barriers for electrons missed by 0.34 on average, their changes were no better than predicting none, and the gaps weren't scored.", "properties": {"barrier for holes": {"bar": "missed, with values 0.38 eV off on average against a bar of 0.34, though its error in a change is 0.17 where predicting no change has 0.49", "least_change_taken_as_resolved": "0.65 eV"}}, "failed": {"barrier for electrons": "an error in a change of 0.34 eV, against a bar of 0.17 and 0.33 for predicting no change"}}, "no_result": "In HSE06 the s-like conduction state of InAs₀.₁₈₇₅Sb₀.₈₁₂₅ lies below the top of its valence band, even without spin–orbit coupling, so it has no ordinary band edges.", "run_times": ["r²SCAN+rVV10 relaxation of a strained layer in VASP, 2 runs (32 atoms): 1,617 to 1,931 s each on 16 vCPUs (AMD EPYC).", "r²SCAN and HSE06 levels of a strained layer in VASP, 2 runs (32 atoms): 2,730 to 3,428 s each on 16 vCPUs (AMD EPYC).", "r²SCAN levels of a strained layer, without and with spin–orbit coupling, in VASP, 2 runs (32 atoms): 1,272 to 2,102 s each on 16 vCPUs (AMD EPYC).", "r²SCAN relaxation of the superlattice in VASP (128 atoms): 4,819 s on 60 vCPUs (AMD EPYC)."]}